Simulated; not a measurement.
{"formula": "K3CuH4", "space_group": "Pmmn", "property": "effective masses", "method": {"name": "r²SCAN without spin–orbit coupling or phonons, as the bare bands' conductivity masses, averaged over each edge's carriers at 300 K", "program": "The DFT code and BoltzTraP2 26.3.1", "known_error": "In our tests against HSE06 with spin–orbit coupling, r²SCAN's mean masses were 8% off for the electrons of 12 semiconductors and 13% off for the holes of nine, which were mostly too light."}, "notes": ["A carrier's mass is the harmonic mean over directions.", "The distance to the next band is the least at one k-point, among the states within 0.1 eV of the edge.", "Coordinates of k are in the reciprocal axes of the conventional cell.", "The remaining notes are on the crystal's structure and ground state.", "The gap in r²SCAN is typically 20 to 30% too narrow, by our tests."], "caution": "Some of these results are doubtful; see the notes after them.", "values": {"electron_mass_mₑ": 0.72, "electron_masses_by_direction_mₑ": {"along b": 0.69, "along c": 0.71, "along a": 0.79}, "electron_density_of_states_mass_mₑ": 1.7, "effective_density_of_conduction_states_at_300_K_per_cm3": 5.6e+19, "conduction_bottom_at": "near k = (0, 0, 0.22)", "distance_to_the_next_conduction_band_eV": 0.15, "hole_mass_mₑ": 2.1, "hole_masses_by_direction_mₑ": {"along a": 0.83, "along b": 8.5, "along c": 14}, "hole_density_of_states_mass_mₑ": 3.8, "effective_density_of_valence_states_at_300_K_per_cm3": 1.8e+20, "valence_top_at": "Γ", "distance_to_the_next_valence_band_eV": 0.0}, "structure": {"origin_choice": 2, "cell": {"a": 5.624, "b": 8.449, "c": 5.806}, "sites": [["K", "2a", 0.25, 0.25, 0.1358], ["K", "4e", 0.25, 0.0024, 0.6869], ["Cu", "2b", 0.25, 0.75, 0.2831], ["H", "4e", 0.25, 0.5812, 0.146], ["H", "4f", 0.521, 0.25, 0.5338]], "relaxed_in": "r²SCAN", "starting_structure": "a calculated one from the Alexandria database"}, "ground_state": {"method": "r²SCAN", "program": "dft", "energy_above_hull_meV_per_atom": 16, "magnetic_order": "none"}, "notes_on_the_results": {"notes": ["HSE06 puts the conduction bottom near k = (0.3, 0.01, 0.5), so the electrons' masses may differ from these."]}, "run_times": {"this_property": ["r²SCAN single point with band energies (16 atoms, 36 k-points, bands at 45 k-points): 16 s on 4 vCPUs (Intel Xeon).", "r²SCAN single point with band energies, 5 runs (16 atoms, 36 k-points): from 6 s (bands at 76 k-points) to 14 s (bands at 320 k-points) on 16 vCPUs (Intel Xeon), summing to 49 s.", "BoltzTraP2, band interpolation and Boltzmann transport (16 atoms, 7 bands, 563 irreducible k-points): 10 s on 4 vCPUs (AMD EPYC).", "Together these used 15 vCPU-minutes."]}}